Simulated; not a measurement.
{"formula": "C12H17NO4S", "space_group": "P2_1", "property": "Bader charges", "method": {"name": "r²SCAN+rVV10, with Bader's analysis of the density", "program": "our DFT code", "known_error": "In our tests on over 100 crystals, our DFT code's and VASP's mean charges of an element differed by 0.01 e in the median, and by about 0.3 e at most, in perchlorates, where our DFT code's match a calculation with all the electrons."}, "notes": ["Sites are numbered by element in the order of the structure's list, and are given only where an element's atoms differ by 0.05 e or more.", "A Bader charge is not an oxidation state: in a salt it's usually smaller, and in an alloy it also counts how the atoms share the space.", "Our own script averages the atoms' charges, and gives any maximum of the density on a bond between two like atoms of a non-metal or metalloid to those atoms.", "The remaining notes are on the crystal's structure and ground state.", "In a crystal of molecules, the gap in r²SCAN+rVV10 was typically 35 to 45% narrower than by G₀W₀ in our tests."], "caution": "The crystal's structure or ground state is in some doubt; see the notes after the results.", "values": {"mean_charges_e": {"C": 0.28, "H": 0.17, "O": -1.27, "N": -1.15, "S": -0.07}, "charges_of_unlike_sites_e": {"C1": -0.04, "C2": -0.06, "C3": -0.04, "C4": 0.32, "C5": 1.75, "C6": -0.04, "C7": 1.68, "C8": -0.05, "C9": -0.02, "C10": -0.06, "C11": -0.06, "C12": 0.01, "H1": 0.07, "H2": 0.66, "H3": 0.51, "H4": 0.08, "H5": 0.06, "H6": 0.53, "H7": 0.07, "H8": 0.47, "H9": 0.08, "H10": 0.04, "H11": 0.04, "H12": 0.05, "H13": 0.01, "H14": 0.05, "H15": 0.09, "H16": 0.05, "H17": 0.06}, "mean_basin_volumes_Å3": {"C": 9.0, "H": 5.4, "O": 16.7, "N": 12.5, "S": 30.0}}, "structure": {"cell": {"a": 8.489, "b": 7.83, "c": 9.426, "beta": 88.04}, "sites": [["C", "2a", -0.0256, 0, 0.3556], ["C", "2a", 0.0605, 0.9047, 0.2545], ["C", "2a", 0.0415, 0.0395, 0.4845], ["C", "2a", 0.1905, 0.56, 0.6716], ["C", "2a", 0.1729, 0.44, 0.132], ["C", "2a", 0.2126, 0.8508, 0.2816], ["C", "2a", 0.2667, 0.0985, 0.9854], ["C", "2a", 0.1933, 0.9845, 0.512], ["C", "2a", 0.3012, 0.4156, 0.7088], ["C", "2a", 0.2713, 0.2992, 0.1979], ["C", "2a", 0.2789, 0.8907, 0.4106], ["C", "2a", 0.3655, 0.1986, 0.0862], ["H", "2a", -0.0092, 0.3719, 0.8458], ["H", "2a", 0.0564, 0.0679, 0.9106], ["H", "2a", 0.0953, 0.777, 0.784], ["H", "2a", -0.0255, 0.1114, 0.5642], ["H", "2a", 0.236, 0.6263, 0.5772], ["H", "2a", 0.1806, 0.631, 0.8896], ["H", "2a", 0.1943, 0.2157, 0.2616], ["H", "2a", 0.2881, 0.7611, 0.789], ["H", "2a", 0.2776, 0.7757, 0.2026], ["H", "2a", 0.2601, 0.3515, 0.8057], ["H", "2a", 0.3063, 0.3235, 0.6222], ["H", "2a", 0.2435, 0.014, 0.6136], ["H", "2a", 0.42, 0.464, 0.724], ["H", "2a", 0.3962, 0.8459, 0.4333], ["H", "2a", 0.4396, 0.2863, 1.0227], ["H", "2a", 0.4451, 0.1083, 0.1348], ["H", "2a", 0.4871, 0.4855, 0.23], ["O", "2a", 0.0311, 0.456, 0.1787], ["O", "2a", 0.1187, 0.1453, 0.9821], ["O", "2a", 0.2374, 0.5305, 0.0382], ["O", "2a", 0.3237, 0.9839, 0.9113], ["N", "2a", 0.1872, 0.6895, 0.7896], ["S", "2a", 0.4003, 0.3958, 0.327]], "relaxed_in": "r²SCAN+rVV10", "starting_structure": "a measured one from the Crystallography Open Database"}, "ground_state": {"method": "r²SCAN+rVV10", "program": "our DFT code", "energy_above_hull_meV_per_atom": 127, "magnetic_order": "none"}, "notes_on_the_results": {"notes": ["The remaining notes are on the crystal's structure and ground state.", "The crystal's relaxation moved far from the starting structure.", "Its volume ends 10% smaller and its cell's a ends 6% shorter than in the measured structure from which it began. The calculation leaves out thermal and zero-point expansion."]}, "run_times": {"this_property": ["Our DFT code, r²SCAN+rVV10 single point with Bader charges (70 atoms, 72 k-points): 39 s on 16 vCPUs (AMD EPYC)."]}}